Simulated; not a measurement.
{"formula": "ScPdPtSn", "space_group": "F-43m", "property": "Mössbauer parameters", "of": {"nucleus": "119Sn"}, "method": {"name": "r²SCAN", "program": "dft", "known_error": "In our tests its isomer shifts missed 27 measured ones by 0.12 mm/s on average, and its splittings were typically a quarter off, and too large for tin(II)."}, "notes": ["The parameters are for atoms at rest. Velocities are for the γ ray of 23.87 keV.", "The isomer shift is against CaSnO₃ or SnO₂, from the density at the nucleus by a straight line that is fitted to the measured shifts of 27 sites. How well it ranks similar crystals hasn't been tested.", "The values leave out spin–orbit coupling."], "values": {"sites": {"Sn": {"isomer_shift_mm_per_s": 1.41, "quadrupole_splitting_mm_per_s": 0}}}, "structure": {"cell": {"a": 6.549}, "sites": [["Sc", "4a", 0, 0, 0], ["Pd", "4c", 0.25, 0.25, 0.25], ["Pt", "4d", 0.75, 0.75, 0.75], ["Sn", "4b", 0.5, 0.5, 0.5]], "relaxed_in": "r²SCAN", "starting_structure": "a calculated one from the Alexandria database"}, "ground_state": {"method": "r²SCAN", "program": "dft", "energy_above_hull_meV_per_atom": 21, "magnetic_order": "none"}, "notes_on_the_results": {"notes": ["By Löwdin's projections, Sn's valence shell holds 1.38 s and 3.09 p electrons. These counts move charge from anions to cations, so they compare only between sites with like neighbours, and to about 0.03 electron. In a few test crystals an s electron was worth about +3.6 mm/s of shift, and a p electron −0.4."]}, "run_times": {"this_property": ["r²SCAN single point with electric field gradients, 2 runs (4 atoms): 14 s (18×18×18 k-mesh) and 24 s (24×24×24 k-mesh) on 4 vCPUs (AMD EPYC).", "r²SCAN single point (4 atoms, 14×14×14 k-mesh): 12 s on 4 vCPUs (AMD EPYC).", "Together these used 3.3 vCPU-minutes."]}}